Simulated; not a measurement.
{"formula": "Na5BiO5", "space_group": "C2/m", "property": "Bader charges", "method": {"name": "r²SCAN, with Bader's analysis of the density", "program": "our DFT code", "known_error": "In our tests on over 100 crystals, our DFT code's and VASP's mean charges of an element differed by 0.01 e in the median, and by about 0.3 e at most, in perchlorates, where our DFT code's match a calculation with all the electrons."}, "notes": ["A Bader charge is not an oxidation state: in a salt it's usually smaller, and in an alloy it also counts how the atoms share the space.", "Our own script averages the atoms' charges, and gives any maximum of the density on a bond between two like atoms of a non-metal or metalloid to those atoms.", "The values leave out spin–orbit coupling.", "The remaining notes are on the crystal's structure and ground state.", "The gap in r²SCAN is typically 20 to 30% too narrow, by our tests."], "values": {"mean_charges_e": {"Na": 0.85, "Bi": 2.46, "O": -1.35}, "mean_basin_volumes_Å3": {"Na": 8.8, "Bi": 13.4, "O": 18.1}}, "structure": {"cell": {"a": 10.842, "b": 4.522, "c": 6.501, "beta": 108.67}, "sites": [["Na", "2a", 0, 0, 0], ["Na", "4i", 0.3024, 0, 0.1735], ["Na", "4i", 0.321, 0, 0.6431], ["Bi", "2c", 0, 0, 0.5], ["O", "2d", 0, 0.5, 0.5], ["O", "4i", 0.1383, 0, 0.3378], ["O", "4i", 0.1495, 0, 0.8048]], "relaxed_in": "r²SCAN", "starting_structure": "a calculated one from the Materials Project"}, "ground_state": {"method": "r²SCAN", "program": "our DFT code", "energy_above_hull_meV_per_atom": 0, "magnetic_order": "none"}, "run_times": {"this_property": ["Our DFT code, r²SCAN single point with Bader charges (11 atoms, 240 k-points): 21 s on 4 vCPUs (Intel Xeon)."]}}